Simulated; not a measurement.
{"material": "amorphous Nd₀.₆Al₀.₄O₁.₅ on InAlAs₂", "family": "amorphous insulators on silicon, germanium and other cubic channels", "design": {"channel": "InAlAs2", "host": "Nd", "guest": "Al", "share": 0.4, "nitrogen": 0}, "what": "one cell of amorphous Nd₀.₆Al₀.₄O₁.₅", "formula": "Al16Nd24O60", "method": "Quenched from the melt with the learned potential PET-MAD, which also gave the vibrations, and relaxed with its cell in r²SCAN (our DFT code). The gap with vibrations is from one snapshot, so its difference from the gap at rest is noisy. A gap is at Γ. It passes over one filled level for every 20 anions, and up to as many empty ones that are spread over fewer than ten atoms. The optical permittivity is from r²SCAN in VASP.", "check_against_measurements": {"summary": "This method failed its check, against internal photoemission from one group on 12 channels and photoemission from seven groups on silicon. Between channels, a change in the insulator's conduction edge over the channel's valence edge was 0.68 eV off (root mean square), where 0.5 was allowed and predicting no change gives 0.70. A change of insulator was 0.69 eV off for electrons, against 0.64, and 0.87 for holes, against 0.92. Without silica, both were about twice as far off as predicting no change. Against internal photoemission, the conduction edges of insulators other than silica lay 0.5 eV too low on silicon, on average, and 0.5 eV too high on germanium. Barriers for holes were 0.7 eV too high on average, and Al₂O₃'s and HfO₂'s on silicon 0.9 to 2.3 eV too high. Nine of the alloy channels weren't compared, SiGe among them. The channel's gap, which the barrier for electrons subtracts, is unchecked, as are the density, the permittivity and the bonds.", "properties": {}}, "known_limit": "Where our DFT code holds a lanthanide's 4f shell in the core, it uses pslibrary's PAW files with an added f projector. That projector was set by agreement with VASP, so a repeat in VASP isn't wholly independent.", "caveats": ["The learned potential treated Nd as La. DFT has Nd with its 4f shell in the core, so the edges leave out any 4f levels.", "By our own rule, a cell is partly crystallised if its cations' strongest Bragg peak is over half a perfect crystal's. Glassy ones have 0.15 to 0.4 of it, and some lie between.", "The hybrid's gaps of these glasses can miss those of real films by about 2 eV either way. Silica's is 9.9 eV against a measured 8.9 (Afanas'ev and Stesmans, 2000)."], "quench_ps": 13.8, "partly_crystallised": false, "density_g_cm3": 5.515, "optical_permittivity_zz": 3.585, "gap_ev": {"r2scan": 4.043, "hse06": 5.051, "dielectric_dependent_pbe0": 6.049, "dielectric_dependent_pbe0_with_vibrations": 5.761}, "cations": {"Al": {"anions_around": 4.188, "median_bond_angstrom": 1.763}, "Nd": {"anions_around": 6.625, "median_bond_angstrom": 2.431}}, "largest_force_left_ev_angstrom": 0.021, "structure_from_learned_potential": {"lattice_angstrom": [[11.536, 0.0, 0.0], [0.0, 11.536, 0.0], [0.0, 0.0, 11.536]], "sites_fractional": [["Nd", 0.5266, 0.1433, 0.615], ["Nd", 0.9872, 0.1861, 0.3677], ["O", 0.1856, 0.8017, 0.9667], ["Al", 0.9447, 0.6688, 0.9898], ["Al", 0.1629, 0.4615, 0.1153], ["O", 0.7073, 0.1031, 0.0441], ["Nd", 0.4989, 0.3995, 0.8637], ["Al", 0.2069, 0.0293, 0.2768], ["O", 0.4928, 0.4518, 0.6554], ["O", 0.4994, 0.0783, 0.3129], ["Nd", 0.2593, 0.6406, 0.8688], ["O", 0.601, 0.2901, 0.4645], ["Nd", 0.8547, 0.3587, 0.0702], ["Al", 0.2417, 0.6693, 0.5823], ["O", 0.4342, 0.9818, 0.9379], ["O", 0.2722, 0.5595, 0.063], ["O", 0.1542, 0.6884, 0.4609], ["Nd", 0.898, 0.6348, 0.2585], ["O", 0.9739, 0.7652, 0.1104], ["O", 0.6252, 0.829, 0.9149], ["Al", 0.3125, 0.8709, 0.6832], ["Nd", 0.1978, 0.1334, 0.5953], ["Nd", 0.7026, 0.375, 0.6228], ["O", 0.6597, 0.4054, 0.0094], ["O", 0.0907, 0.5675, 0.2043], ["O", 0.4306, 0.9684, 0.6331], ["O", 0.8429, 0.7404, 0.9019], ["O", 0.2493, 0.889, 0.3072], ["Nd", 0.121, 0.1726, 0.0696], ["O", 0.2065, 0.132, 0.3892], ["Nd", 0.663, 0.6387, 0.0171], ["O", 0.4035, 0.787, 0.7937], ["Al", 0.3343, 0.0609, 0.8552], ["O", 0.9371, 0.2031, 0.1655], ["Al", 0.6444, 0.0443, 0.3504], ["Nd", 0.5481, 0.6725, 0.6667], ["Nd", 0.8109, 0.9777, 0.5896], ["Nd", 0.8668, 0.0064, 0.1308], ["O", 0.8371, 0.7888, 0.4037], ["Al", 0.6976, 0.7989, 0.3339], ["O", 0.3708, 0.1779, 0.7573], ["O", 0.8577, 0.5639, 0.0627], ["Nd", 0.1832, 0.5034, 0.3814], ["Nd", 0.5124, 0.0792, 0.1065], ["Al", 0.3982, 0.6165, 0.1286], ["Nd", 0.4178, 0.8887, 0.4354], ["O", 0.0748, 0.3423, 0.4727], ["O", 0.607, 0.2649, 0.7801], ["O", 0.4889, 0.2725, 0.1433], ["O", 0.3622, 0.6621, 0.266], ["O", 0.2894, 0.0987, 0.1721], ["O", 0.2582, 0.518, 0.5988], ["O", 0.3775, 0.7375, 0.5671], ["O", 0.8371, 0.334, 0.4444], ["O", 0.7556, 0.1453, 0.327], ["O", 0.8233, 0.964, 0.8016], ["O", 0.6298, 0.9962, 0.4914], ["Nd", 0.1795, 0.7643, 0.155], ["Al", 0.2638, 0.2699, 0.8245], ["O", 0.5728, 0.5824, 0.8486], ["O", 0.9672, 0.8336, 0.634], ["Nd", 0.8629, 0.6665, 0.5876], ["O", 0.9983, 0.03, 0.9801], ["O", 0.0563, 0.0129, 0.2469], ["O", 0.6843, 0.5662, 0.5428], ["O", 0.2724, 0.1721, 0.9431], ["Nd", 0.3669, 0.2541, 0.3217], ["Nd", 0.7653, 0.1536, 0.8519], ["O", 0.9057, 0.4584, 0.6438], ["O", 0.957, 0.5513, 0.4299], ["O", 0.5159, 0.5226, 0.1464], ["O", 0.29, 0.4154, 0.8479], ["O", 0.0493, 0.6104, 0.8953], ["O", 0.2306, 0.9289, 0.5529], ["O", 0.9958, 0.059, 0.5187], ["O", 0.6848, 0.9296, 0.2553], ["O", 0.389, 0.4519, 0.4138], ["O", 0.8773, 0.3172, 0.8781], ["Al", 0.4725, 0.8337, 0.9199], ["Nd", 0.0315, 0.4175, 0.8089], ["O", 0.7193, 0.7838, 0.6853], ["O", 0.2331, 0.9777, 0.7785], ["O", 0.6978, 0.6798, 0.2339], ["O", 0.216, 0.361, 0.2187], ["Al", 0.7498, 0.8341, 0.8267], ["O", 0.0727, 0.3802, 0.0221], ["Al", 0.5854, 0.386, 0.1391], ["Al", 0.7149, 0.2876, 0.3652], ["Nd", 0.5453, 0.5717, 0.3603], ["Al", 0.9485, 0.4194, 0.5022], ["O", 0.1331, 0.2531, 0.7517], ["O", 0.4405, 0.7273, 0.0294], ["O", 0.1972, 0.7489, 0.7054], ["O", 0.7471, 0.1547, 0.6472], ["Al", 0.3744, 0.4176, 0.5658], ["O", 0.6907, 0.3857, 0.2498], ["O", 0.3508, 0.266, 0.5426], ["Nd", 0.0508, 0.8874, 0.8348], ["Nd", 0.0721, 0.873, 0.4594], ["O", 0.576, 0.761, 0.4182]]}, "structure_after_r2scan": {"lattice_angstrom": [[10.894, 0.095, -0.075], [0.095, 11.666, 0.096], [-0.075, 0.096, 11.501]], "sites_fractional": [["Nd", 0.5268, 0.1482, 0.6196], ["Nd", 0.992, 0.1924, 0.3591], ["O", 0.1311, 0.7652, 0.9657], ["Al", 0.9857, 0.6791, 0.9933], ["Al", 0.1774, 0.4516, 0.1136], ["O", 0.6913, 0.1074, 0.041], ["Nd", 0.4955, 0.402, 0.8754], ["Al", 0.1993, 0.0313, 0.271], ["O", 0.4992, 0.4546, 0.665], ["O", 0.4872, 0.0844, 0.2956], ["Nd", 0.2566, 0.6339, 0.8691], ["O", 0.5918, 0.286, 0.4604], ["Nd", 0.8696, 0.3665, 0.0698], ["Al", 0.2315, 0.6793, 0.5807], ["O", 0.4457, 0.9724, 0.94], ["O", 0.3033, 0.516, 0.0415], ["O", 0.1373, 0.7012, 0.4576], ["Nd", 0.9116, 0.6386, 0.2559], ["O", 0.9805, 0.7799, 0.1384], ["O", 0.631, 0.8068, 0.9286], ["Al", 0.3083, 0.8725, 0.6927], ["Nd", 0.1822, 0.1465, 0.5929], ["Nd", 0.7028, 0.3719, 0.6236], ["O", 0.6644, 0.4147, 0.0132], ["O", 0.1078, 0.576, 0.1809], ["O", 0.4428, 0.9645, 0.656], ["O", 0.8762, 0.7584, 0.9055], ["O", 0.2538, 0.8959, 0.3158], ["Nd", 0.1104, 0.1646, 0.0151], ["O", 0.2158, 0.1355, 0.3791], ["Nd", 0.6782, 0.6315, 0.0253], ["O", 0.3999, 0.7803, 0.799], ["Al", 0.349, 0.0514, 0.8463], ["O", 0.953, 0.1995, 0.1536], ["Al", 0.64, 0.0519, 0.3387], ["Nd", 0.5406, 0.6596, 0.6789], ["Nd", 0.8057, 0.9893, 0.5866], ["Nd", 0.8632, 0.0131, 0.1357], ["O", 0.8455, 0.7825, 0.4023], ["Al", 0.7035, 0.8043, 0.3239], ["O", 0.3549, 0.1603, 0.7363], ["O", 0.8782, 0.5726, 0.0629], ["Nd", 0.1953, 0.5243, 0.3722], ["Nd", 0.4813, 0.1049, 0.0921], ["Al", 0.3951, 0.6055, 0.1241], ["Nd", 0.4211, 0.9062, 0.4541], ["O", 0.0865, 0.3197, 0.4981], ["O", 0.5993, 0.2635, 0.7845], ["O", 0.4799, 0.2934, 0.1525], ["O", 0.3383, 0.646, 0.2581], ["O", 0.2511, 0.0663, 0.135], ["O", 0.2519, 0.5293, 0.5946], ["O", 0.3773, 0.742, 0.5665], ["O", 0.8404, 0.3271, 0.4545], ["O", 0.7612, 0.149, 0.3238], ["O", 0.8006, 0.9591, 0.7868], ["O", 0.618, 0.009, 0.4833], ["Nd", 0.194, 0.7794, 0.1609], ["Al", 0.2735, 0.2604, 0.8197], ["O", 0.5429, 0.5851, 0.8673], ["O", 0.9549, 0.8408, 0.6268], ["Nd", 0.8649, 0.6656, 0.5743], ["O", 0.9678, 0.0338, 0.9597], ["O", 0.0364, 0.006, 0.2762], ["O", 0.6781, 0.5666, 0.5315], ["O", 0.3258, 0.1789, 0.9436], ["Nd", 0.3753, 0.2684, 0.339], ["Nd", 0.7696, 0.1461, 0.8585], ["O", 0.9061, 0.4609, 0.6431], ["O", 0.973, 0.5317, 0.4196], ["O", 0.5333, 0.5368, 0.1577], ["O", 0.2827, 0.4074, 0.8184], ["O", 0.0529, 0.5793, 0.8889], ["O", 0.2284, 0.944, 0.5639], ["O", 0.988, 0.0702, 0.5195], ["O", 0.6986, 0.938, 0.2551], ["O", 0.3982, 0.4608, 0.4223], ["O", 0.8786, 0.3102, 0.8852], ["Al", 0.4706, 0.8242, 0.9276], ["Nd", 0.0358, 0.4085, 0.8054], ["O", 0.7216, 0.7493, 0.6999], ["O", 0.2275, 0.9683, 0.7993], ["O", 0.7043, 0.6874, 0.2267], ["O", 0.2179, 0.3709, 0.2405], ["Al", 0.7517, 0.8229, 0.8293], ["O", 0.086, 0.3688, 0.0212], ["Al", 0.5911, 0.3948, 0.1457], ["Al", 0.7165, 0.2878, 0.3672], ["Nd", 0.5506, 0.5872, 0.363], ["Al", 0.96, 0.4109, 0.5078], ["O", 0.1228, 0.2227, 0.7907], ["O", 0.4017, 0.7337, 0.0374], ["O", 0.1867, 0.7519, 0.7065], ["O", 0.7468, 0.1633, 0.6493], ["Al", 0.3727, 0.4246, 0.5733], ["O", 0.7095, 0.3865, 0.2501], ["O", 0.3496, 0.2757, 0.5488], ["Nd", 0.0319, 0.8851, 0.8183], ["Nd", 0.0652, 0.8875, 0.4539], ["O", 0.5709, 0.7754, 0.4023]]}, "run_times": ["r²SCAN and HSE06 on the channel's crystal in our DFT code (8 atoms): 322 s on 16 vCPUs (Intel Xeon).", "melt, quench and vibrations of the glass with PET-MAD, 6 runs (100 atoms): 2,372 to 2,527 s each on 4 vCPUs (AMD EPYC).", "r²SCAN relaxation of the glass in our DFT code, 6 runs (100 atoms): 138 to 593 s each on 16 vCPUs (AMD EPYC, Intel Xeon).", "levels of the glass in our DFT code, once with HSE06 and twice with dielectric-dependent PBE0, 6 runs (100 atoms): 225 to 535 s each on 16 vCPUs (AMD EPYC, Intel Xeon).", "melt and quench of the insulator on the channel with PET-MAD, 10 runs (245 atoms): 503 to 3,992 s each on 16 vCPUs (AMD EPYC, Intel Xeon).", "r²SCAN relaxation of the stack in our DFT code, 10 runs (245 atoms): 330 to 932 s each on 16 vCPUs (Intel Xeon)."]}